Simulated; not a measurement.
{"formula": "Sr3LaAl8", "space_group": "R3m", "property": "orbital make-up of the electronic states", "method": {"name": "r²SCAN, with Löwdin's projections of the states", "program": "our DFT code", "known_error": "In our tests on 61 crystals, our DFT code and VASP agreed within 0.05 eV on a centre and 1 point on a share nine times in ten, but another choice of orbitals often changes a share by 10 to 60% of itself, and typically moves a centre by 0.1 eV, or by 0.3 for an early metal's d and 0.7 for a metal's p."}, "notes": ["Our DFT code projects the states on free atoms' orbitals, made orthogonal by Löwdin's method, and our own script averages over energy, so counts and shares are approximate.", "A shell's centre is the mean energy of the middle 80% of its filled states, over all its element's atoms, and its marks are the means around their 10% and 90% points. Its count includes its share of the bonds, so a formally empty shell has one too.", "Energies are from the Fermi level, and states are counted down to −12 eV, or −17 for La 5d and Al 3p. A shell may have gaps between its marks, so its centre is a mean and needn't be a level. Weight in a distant band can pull a mark far out, and the centre too.", "Densities of states are of both spins, and are converged to about 5%, except beside narrow peaks and in dips. Those at the Fermi level are averaged over about 0.1 eV, so beside a steep edge they take in its tail.", "The rest of the states lies in shells that aren't named, such as most elements' outer s, or in no orbital, as between the atoms. Most metals' empty p shells aren't projected on, so their neighbours' counts and shares take in part of that weight.", "The empty d shell of Sr is projected on for the shares, and not for the counts.", "The d shells of Sr and La are wide enough to take in part of the neighbours' states, so their weight in the filled states and at the Fermi level can be too high.", "The f shell of La is empty in the free atom, so its count is mixed in from other states, and its weight in the filled states and at the Fermi level depends much on the projection."], "values": {"filled_shells": {"La 5d": {"electrons_per_atom": 2.5, "centre_eV": -1.95, "lower_mark_eV": -5.2, "upper_mark_eV": -0.3}, "La 4f": {"electrons_per_atom": 0.2, "centre_eV": -1.24, "lower_mark_eV": -3.7, "upper_mark_eV": -0.2}, "Al 3p": {"electrons_per_atom": 2.4, "centre_eV": -2.55, "lower_mark_eV": -6.3, "upper_mark_eV": -0.5}}, "states_at_the_fermi_level_per_eV_per_atom": 0.4, "mean_states_per_eV_per_atom_in_ranges_from_the_fermi_level": {"−1.5 to 0 eV": 0.52, "−0.3 to 0 eV": 0.48, "0 to 0.3 eV": 0.44, "0 to 1.5 eV": 0.45}, "shares_at_the_fermi_level_percent": {"Al 3p": 47, "Sr 4d": 24, "La 5d": 13, "La 4f": 1, "the rest": 14}, "states_at_the_fermi_level_per_eV_per_atom_of_its_element": {"Sr 4d": 0.39, "La 5d": 0.61, "La 4f": 0.069, "Al 3p": 0.28}}, "structure": {"cell": {"a": 5.82, "c": 28.409}, "sites": [["Sr", "3a", 0, 0, 0], ["Sr", "3a", 0, 0, 0.1245], ["Sr", "3a", 0, 0, 0.4992], ["La", "3a", 0, 0, 0.6242], ["Al", "3a", 0, 0, 0.3119], ["Al", "3a", 0, 0, 0.8119], ["Al", "9b", 0.166, 0.834, 0.8963], ["Al", "9b", 0.168, 0.832, 0.3944]], "relaxed_in": "r²SCAN", "starting_structure": "a calculated one from the Alexandria database"}, "ground_state": {"method": "r²SCAN", "program": "our DFT code", "energy_above_hull_meV_per_atom": 14, "magnetic_order": "none"}, "notes_on_the_results": {"notes": ["Within 1.5 eV of the Fermi level the density of states, per eV and atom and averaged over about 0.1 eV, is highest (0.81) at the lower end of that range. Within 1.5 eV of the Fermi level it is lowest (0.19) at +0.75 eV."]}, "run_times": {"this_property": ["Our DFT code, r²SCAN single point with density of states, 2 runs (12 atoms, 7×7×7 k-mesh, 13×13×13 k-mesh for the density of states): 50 to 56 s each on 16 vCPUs (AMD EPYC).", "Of these, the runs added for the analysis of the shells (methods run: r²SCAN) used 13 vCPU-minutes.", "Of these, the runs added for the analysis of the Fermi level (methods run: r²SCAN) used 15 vCPU-minutes.", "A calculation may also rest on runs that weren't added for it."]}}